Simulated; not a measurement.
{"formula": "Mg2FeF6", "space_group": "P4_2/mnm", "property": "dielectric response", "method": {"name": "r²SCAN+U (U = 2.5 eV on Fe) finite displacements for the vibrations and the Born charges, by forces and Berry phases, and HSE06 perturbation theory for the electronic permittivity, at 0 K, in its magnetic order", "program": "dft", "known_error": "In our tests of this method on magnetic insulators in which HSE06 gave a value, most of them with a U, the electronic permittivity was typically 5% from the measured one (12 crystals, whose mean errors reached 10%), and the static one typically 7% (15, many measured at room temperature, whose mean errors reached 21%)."}, "notes": ["Perturbation theory here doesn't take r²SCAN with spin, so the electronic permittivity is HSE06's, on the same structure.", "The indices and the reflectance, at normal incidence, hold well below the gap and above the vibrations, and the polarisability is by Clausius and Mossotti's relation. A single permittivity is a mean over directions, and the single index and the reflectance follow from the mean electronic permittivity. The principal indices are listed lowest first, and the birefringence is their spread.", "Tensors have x along a and y in the plane of a and b, and a Born tensor is that of the atom at its site's listed position, with a row for each direction of the field. An element's sites are numbered in the structure's order.", "The listed frequencies are harmonic, at Γ and transverse, with each degenerate set given once. Stability away from Γ wasn't calculated.", "The remaining notes are on the crystal's structure and ground state.", "In our tests on five chlorides and bromides, the gap in r²SCAN with a U was up to 1.5 eV too narrow. We have tested no fluoride, whose gap may be several eV too narrow.", "r²SCAN+U can choose the wrong magnetic order, or give one to a crystal that really has none."], "caution": "The crystal's structure or ground state is in some doubt; see the notes after the results.", "structure": {"cell": {"a": 4.662, "c": 9.37}, "sites": [["Mg", "4e", 0, 0, 0.3323], ["Fe", "2a", 0, 0, 0], ["F", "4f", 0.3075, 0.3075, 0], ["F", "8j", 0.2988, 0.2988, 0.326]], "relaxed_in": "r²SCAN+U (U = 2.5 eV on Fe)", "starting_structure": "a calculated one from the Alexandria database"}, "values": {"static_permittivity": 5.6, "electronic_permittivity": 2.07, "ionic_permittivity": 3.54, "refractive_index": 1.44, "principal_refractive_indices": [1.432, 1.432, 1.448], "birefringence": 0.016, "reflectance_below_the_gap": 0.032, "electronic_polarisability_Å3_per_formula_unit": 6.37, "static_permittivity_tensor": [[5.89, 0, 0], [0, 5.89, 0], [0, 0, 5.03]], "electronic_permittivity_tensor": [[2.05, 0, 0], [0, 2.05, 0], [0, 0, 2.1]], "born_charges_e": [{"site": "Mg", "mean": 2.06, "tensor": [[2.02, 0.07, 0], [0.07, 2.02, 0], [0, 0, 2.12]]}, {"site": "Fe", "mean": 2.19, "tensor": [[2.15, 0.23, 0], [0.23, 2.15, 0], [0, 0, 2.27]]}, {"site": "F1", "mean": -1.07, "tensor": [[-1.11, -0.36, 0], [-0.36, -1.11, 0], [0, 0, -0.99]]}, {"site": "F2", "mean": -1.04, "tensor": [[-1.0, -0.23, -0.1], [-0.23, -1.0, -0.1], [-0.09, -0.09, -1.13]]}], "infrared_active_frequencies_cm-1": [122, 182, 203, 264, 285, 339, 362, 370, 386, 407, 460, 489], "permittivity_that_each_adds": [0.03, 0.11, 1.17, 0.36, 0.12, 0.01, 0.2, 0.11, 0.64, 0.12, 0.66, 0.02], "other_optical_frequencies_cm-1": [75, 130, 134, 158, 167, 207, 215, 240, 257, 259, 274, 280, 307, 351, 363, 385, 388, 406, 419, 419, 454, 495, 503, 513, 561], "highest_polar_longitudinal_frequency_cm-1": 600}, "ground_state": {"method": "r²SCAN+U", "program": "dft", "energy_above_hull_meV_per_atom": 6, "magnetic_order": "ferromagnetic", "kind_of_order_is_decided_in_this_method": false}, "notes_on_the_results": {"notes": ["Of the 3.54 that the ions add to the mean permittivity, 1.17 comes from the vibration at 203 cm⁻¹ (kinetic energy 70% F and 28% Fe), 0.66 from that at 460 cm⁻¹ (64% F and 36% Mg) and 0.64 from that at 386 cm⁻¹ (58% Mg and 42% F). The lowest vibration that adds 0.1 or more is at 182 cm⁻¹ (81% F and 18% Fe), and adds 0.11. The polar vibrations' mean frequency, weighted by what each adds and taken over inverse squares, is 268 cm⁻¹.", "The lowest optical vibration's kinetic energy is 100% F, and the highest one's 62% Mg and 38% F.", "The structure's symmetry forbids piezoelectricity.", "For comparison, the crystal was relaxed again and calculated wholly in PBEsol, with a U of 3.5 eV on Fe. Its volume there is 0.8% larger. Its gap on the k-mesh is then 3.37 eV. That gives a mean electronic permittivity of 2.23 and a static one of 6.08, with the lowest vibration at 76 cm⁻¹. That relaxation, and any run in PBEsol with phonons or Berry phases, count in this record's times, but not in its values.", "The remaining notes are on the crystal's structure and ground state.", "The magnetic order is undecided, since the lowest states are too close to rank with confidence."]}, "run_times": {"this_property": ["r²SCAN+U finite-difference Γ-point phonons with their ground state (18 atoms, 75 k-points, spin-polarised): 2.4 min on 16 vCPUs (AMD EPYC).", "r²SCAN+U single point with Berry-phase polarisation, 6 runs (18 atoms, 75 k-points, spin-polarised): 12 to 25 s each on 4 vCPUs (AMD EPYC), summing to 2.2 min.", "r²SCAN+U single point with Berry-phase polarisation, 7 runs (18 atoms, 75 k-points, spin-polarised): 13 to 23 s each on 16 vCPUs (AMD EPYC), summing to 2.1 min.", "HSE06 single point (18 atoms, 16 k-points, spin-polarised): 55 s on 16 vCPUs (AMD EPYC).", "HSE06 DFPT permittivity and Born charges with their ground state (18 atoms, 16 k-points, further k-points of its own for the field's response, spin-polarised): 2.0 min on 16 vCPUs (AMD EPYC).", "PBEsol+U single point, 5 runs (18 atoms, spin-polarised): from 8 s (75 k-points) to 15 s (192 k-points) on 4 vCPUs (AMD EPYC), summing to 48 s.", "PBEsol+U search for the lowest filling of the orbitals, 2 runs (18 atoms, spin-polarised, light settings): 5 s (18 k-points) and 25 s (16 k-points) on 4 vCPUs (AMD EPYC).", "PBEsol+U relaxation (18 atoms, 75 k-points, spin-polarised, 5 steps): 15 s on 4 vCPUs (AMD EPYC).", "PBEsol+U single point with band energies (18 atoms, 192 k-points, bands at 60 k-points, spin-polarised): 11 s on 16 vCPUs (AMD EPYC).", "PBEsol+U single point with band energies (18 atoms, 192 k-points, bands at 17 k-points, spin-polarised): 18 s on 4 vCPUs (AMD EPYC).", "PBEsol+U DFPT Γ-point phonons, permittivity and Born charges with their ground state (18 atoms, 75 k-points, spin-polarised): 3.1 min on 16 vCPUs (AMD EPYC).", "Together these used 3.1 vCPU-hours."]}}